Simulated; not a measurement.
{"series": "XPS lines: interstitial O in a stack of Si₄O₅N₂ on Si(001), by its depth at interface 2, Si(001) under Si₄O₅N₂", "what_changes": "its depth. The atom with the hole differs too, as each member says", "about": "These values are gathered from the members' own records, and the series may have further members that aren't given here. A pair of members is compared in the methods that have both. The methods disagree on it if two put it in opposite orders, each by more than any stated margin, and it's otherwise too close to tell if one is within that margin. Signs are counted likewise. A percentage is null where the mean size is within the margin. Agreement between methods doesn't show that they're right.", "quantities": [{"quantity": "the change that the defect makes in an atom's O 1s binding energy, in eV, with the defect in charge 0", "methods_and_checks": ["XPS binding energies by ΔSCF in VASP 6.6.1, with plane waves to 420 eV and PAW potentials, in the screened hybrid HSE06, the meta-GGA r²SCAN and the GGA PBEsol, each self-consistent. A binding energy is the total energy with one core electron taken from one atom, less the ground state's, with the atoms held. The valence electrons relax about the hole. The hole is spherical and has no spin, and the other core electrons are frozen, so there are no multiplets, spin–orbit splittings, satellites or widths. The structures were relaxed beforehand in our DFT code's HSE06. The runs have the one k-point (¼, ¼, ¼). The electron leaves the cell, and the hole's periodic images are removed by this study's own solution of Komsa and Pasquarello's model, with the layers' calculated optical permittivities. That leaves a lone hole at its nearest interface, with the thick layer on each side going on for ever, and with any layer of under 8.5 Å between them as it is. No layer has free carriers. The defect has the lowest form that a search found near its site, from starts that were built by rule or proposed by learned potentials. It's named as it was built, and its bonds show what it became. Only a few of the added and near atoms have a hole. Most near ones were picked for a bond to an added atom or for the largest change of their potential in our DFT code, so they aren't typical. Each charge has the spin that a search for lower electronic states found in our DFT code, and keeps it with the hole. Of the charges that stayed at the defect, those given are up to three that HSE06 has lowest as the Fermi level crosses the gap of Si, with the one at its top, and the neutral one of a bare O vacancy. None under −4 was tried, and those over +4 only for some impurities and added protons. The defect's own images are removed by that model too, with static permittivities, and its cell is lined up with the clean stack at the far atoms. Each binding energy is calculated as a difference from the same line in a gas, and put on an absolute scale by the measured O 1s at 539.9 eV in H₂O (as given in Huang, J. Chem. Theory Comput., 20, 7990, 2024). A shift uses no measured value. The valence edge of Si is its bulk's, at the layer's middle in the clean stack, in each functional's own bands, and a crystal's includes spin–orbit coupling. Its distance from this cell's last filled level is our DFT code's, with r²SCAN's for PBEsol. A measurement from the Fermi level is higher by that level's height over the edge. Against measurements, this study's HSE06 values (r²SCAN's at metals) were off on average by 0.32 eV (28.4%) in 55 shifts of atoms at interfaces or defects (with the right sign in 50 of the 51 of 0.3 eV or more), 0.33 eV (12.1%) in 16 shifts between layers (with the right sign in 16 of the 16 of 0.3 eV or more) and 0.42 eV (42% of a typical shift of 1 eV) in 38 lines counted from another element's or from a metal's Fermi level. Our marks are 25% with nine right signs in ten for each of the first two groups, and 0.5 eV for the third. By those, the first misses. Without GeO₂'s values, whose miss led us to change Ge's PAW file, the first group was 0.29 eV (26.6%) off, and the first misses. 49 more measured values have no calculated one. A measured peak's assignment to a bonding is itself often inferred, and some were measured on another shell, as Ga's and Ge's 3d. Of the shifts in the first two groups, O's 12 were 0.50 eV (32.1%) off. As a test of the frozen core, HSE06's shifts between gas molecules were set against all-electron ΔSCF in PySCF: O 1s was, on average over 15 shifts, 0.02 eV (1%) off. Each value is one atom's, in one small model, and atoms of one bonding differ by a few tenths of an eV in a glass. The core is frozen but for the hole."], "members": [{"member": "interstitial O, 0.5 Å into the Si from interface 2: O233, 2.7 Å from the defect's centre, with bonds to two Si", "HSE06": 0.25, "r²SCAN": 0.26, "PBEsol": 0.24}, {"member": "interstitial O, 0.9 Å into the Si from interface 2: O226, 2.6 Å from the defect's centre, with bonds to two Si", "HSE06": 0.1, "r²SCAN": 0.11, "PBEsol": 0.11}], "agreement": {"margin": 0.1, "all methods": {"on_each_member's_sign": {"agree": 1, "disagree": 0, "too_close_to_tell": 1}, "on_each_pair's_order": {"agree": 1, "disagree": 0}}, "r²SCAN against HSE06": {"on_each_member's_sign": {"agree": 1, "disagree": 0, "too_close_to_tell": 1}, "on_each_pair's_order": {"agree": 1, "disagree": 0}, "mean_difference": 0.01, "mean_absolute_difference_as_percent_of_the_mean_size": 5.7, "mean_absolute_difference_in_changes_between_members_as_percent_of_their_mean_size": 0.0}, "PBEsol against HSE06": {"on_each_member's_sign": {"agree": 1, "disagree": 0, "too_close_to_tell": 1}, "on_each_pair's_order": {"agree": 1, "disagree": 0}, "mean_difference": 0.0, "mean_absolute_difference_as_percent_of_the_mean_size": 5.7, "mean_absolute_difference_in_changes_between_members_as_percent_of_their_mean_size": 13.3}}}, {"quantity": "the added atom's O 1s binding energy from the valence edge of Si, in eV, with the defect in charge 0", "methods_and_checks": ["XPS binding energies by ΔSCF in VASP 6.6.1, with plane waves to 420 eV and PAW potentials, in the screened hybrid HSE06, the meta-GGA r²SCAN and the GGA PBEsol, each self-consistent. A binding energy is the total energy with one core electron taken from one atom, less the ground state's, with the atoms held. The valence electrons relax about the hole. The hole is spherical and has no spin, and the other core electrons are frozen, so there are no multiplets, spin–orbit splittings, satellites or widths. The structures were relaxed beforehand in our DFT code's HSE06. The runs have the one k-point (¼, ¼, ¼). The electron leaves the cell, and the hole's periodic images are removed by this study's own solution of Komsa and Pasquarello's model, with the layers' calculated optical permittivities. That leaves a lone hole at its nearest interface, with the thick layer on each side going on for ever, and with any layer of under 8.5 Å between them as it is. No layer has free carriers. The defect has the lowest form that a search found near its site, from starts that were built by rule or proposed by learned potentials. It's named as it was built, and its bonds show what it became. Only a few of the added and near atoms have a hole. Most near ones were picked for a bond to an added atom or for the largest change of their potential in our DFT code, so they aren't typical. Each charge has the spin that a search for lower electronic states found in our DFT code, and keeps it with the hole. Of the charges that stayed at the defect, those given are up to three that HSE06 has lowest as the Fermi level crosses the gap of Si, with the one at its top, and the neutral one of a bare O vacancy. None under −4 was tried, and those over +4 only for some impurities and added protons. The defect's own images are removed by that model too, with static permittivities, and its cell is lined up with the clean stack at the far atoms. Each binding energy is calculated as a difference from the same line in a gas, and put on an absolute scale by the measured O 1s at 539.9 eV in H₂O (as given in Huang, J. Chem. Theory Comput., 20, 7990, 2024). A shift uses no measured value. The valence edge of Si is its bulk's, at the layer's middle in the clean stack, in each functional's own bands, and a crystal's includes spin–orbit coupling. Its distance from this cell's last filled level is our DFT code's, with r²SCAN's for PBEsol. A measurement from the Fermi level is higher by that level's height over the edge. Against measurements, this study's HSE06 values (r²SCAN's at metals) were off on average by 0.32 eV (28.4%) in 55 shifts of atoms at interfaces or defects (with the right sign in 50 of the 51 of 0.3 eV or more), 0.33 eV (12.1%) in 16 shifts between layers (with the right sign in 16 of the 16 of 0.3 eV or more) and 0.42 eV (42% of a typical shift of 1 eV) in 38 lines counted from another element's or from a metal's Fermi level. Our marks are 25% with nine right signs in ten for each of the first two groups, and 0.5 eV for the third. By those, the first misses. Without GeO₂'s values, whose miss led us to change Ge's PAW file, the first group was 0.29 eV (26.6%) off, and the first misses. 49 more measured values have no calculated one. A measured peak's assignment to a bonding is itself often inferred, and some were measured on another shell, as Ga's and Ge's 3d. Of the shifts in the first two groups, O's 12 were 0.50 eV (32.1%) off. As a test of the frozen core, HSE06's shifts between gas molecules were set against all-electron ΔSCF in PySCF: O 1s was, on average over 15 shifts, 0.02 eV (1%) off. Each value is one atom's, in one small model, and atoms of one bonding differ by a few tenths of an eV in a glass. The core is frozen but for the hole."], "members": [{"member": "interstitial O, 0.5 Å into the Si from interface 2: O237, added, with bonds to two Si", "HSE06": 531.18, "r²SCAN": 531.5, "PBEsol": 531.68}, {"member": "interstitial O, 0.9 Å into the Si from interface 2: O237, added, with bonds to two Si", "HSE06": 530.92, "r²SCAN": 531.24, "PBEsol": 531.42}], "agreement": {"margin": 0.1, "all methods": {"on_each_member's_sign": {"agree": 2, "disagree": 0}, "on_each_pair's_order": {"agree": 1, "disagree": 0}}, "r²SCAN against HSE06": {"on_each_member's_sign": {"agree": 2, "disagree": 0}, "on_each_pair's_order": {"agree": 1, "disagree": 0}, "mean_difference": 0.32, "mean_absolute_difference_as_percent_of_the_mean_size": 0.1, "mean_absolute_difference_in_changes_between_members_as_percent_of_their_mean_size": 0.0}, "PBEsol against HSE06": {"on_each_member's_sign": {"agree": 2, "disagree": 0}, "on_each_pair's_order": {"agree": 1, "disagree": 0}, "mean_difference": 0.5, "mean_absolute_difference_as_percent_of_the_mean_size": 0.1, "mean_absolute_difference_in_changes_between_members_as_percent_of_their_mean_size": 0.0}}}, {"quantity": "the change that the defect makes in an atom's Si 2p binding energy, in eV, with the defect in charge 0", "methods_and_checks": ["XPS binding energies by ΔSCF in VASP 6.6.1, with plane waves to 420 eV and PAW potentials, in the screened hybrid HSE06, the meta-GGA r²SCAN and the GGA PBEsol, each self-consistent. A binding energy is the total energy with one core electron taken from one atom, less the ground state's, with the atoms held. The valence electrons relax about the hole. The hole is spherical and has no spin, and the other core electrons are frozen, so there are no multiplets, spin–orbit splittings, satellites or widths. The structures were relaxed beforehand in our DFT code's HSE06. The runs have the one k-point (¼, ¼, ¼). The electron leaves the cell, and the hole's periodic images are removed by this study's own solution of Komsa and Pasquarello's model, with the layers' calculated optical permittivities. That leaves a lone hole at its nearest interface, with the thick layer on each side going on for ever, and with any layer of under 8.5 Å between them as it is. No layer has free carriers. The defect has the lowest form that a search found near its site, from starts that were built by rule or proposed by learned potentials. It's named as it was built, and its bonds show what it became. Only a few of the added and near atoms have a hole. Most near ones were picked for a bond to an added atom or for the largest change of their potential in our DFT code, so they aren't typical. Each charge has the spin that a search for lower electronic states found in our DFT code, and keeps it with the hole. Of the charges that stayed at the defect, those given are up to three that HSE06 has lowest as the Fermi level crosses the gap of Si, with the one at its top, and the neutral one of a bare O vacancy. None under −4 was tried, and those over +4 only for some impurities and added protons. The defect's own images are removed by that model too, with static permittivities, and its cell is lined up with the clean stack at the far atoms. Each binding energy is calculated as a difference from the same line in a gas, and put on an absolute scale by the measured Si 2p at 107.3 eV in SiH₄ (as given in Ozaki, arXiv:1607.05544, 2016). A shift uses no measured value. The valence edge of Si is its bulk's, at the layer's middle in the clean stack, in each functional's own bands, and a crystal's includes spin–orbit coupling. Its distance from this cell's last filled level is our DFT code's, with r²SCAN's for PBEsol. A measurement from the Fermi level is higher by that level's height over the edge. Against measurements, this study's HSE06 values (r²SCAN's at metals) were off on average by 0.32 eV (28.4%) in 55 shifts of atoms at interfaces or defects (with the right sign in 50 of the 51 of 0.3 eV or more), 0.33 eV (12.1%) in 16 shifts between layers (with the right sign in 16 of the 16 of 0.3 eV or more) and 0.42 eV (42% of a typical shift of 1 eV) in 38 lines counted from another element's or from a metal's Fermi level. Our marks are 25% with nine right signs in ten for each of the first two groups, and 0.5 eV for the third. By those, the first misses. Without GeO₂'s values, whose miss led us to change Ge's PAW file, the first group was 0.29 eV (26.6%) off, and the first misses. 49 more measured values have no calculated one. A measured peak's assignment to a bonding is itself often inferred, and some were measured on another shell, as Ga's and Ge's 3d. Of the shifts in the first two groups, Si's 36 were 0.20 eV (10.8%) off. As a test of the frozen core, HSE06's shifts between gas molecules were set against all-electron ΔSCF in PySCF: Si 2p was, on average over 5 shifts, 0.26 eV (12%) too large. Each value is one atom's, in one small model, and atoms of one bonding differ by a few tenths of an eV in a glass. The core is frozen but for the hole."], "members": [{"member": "interstitial O, 0.5 Å into the Si from interface 2: Si162, bonded to the added O, with bonds to three O and one N", "HSE06": 0.81, "r²SCAN": 0.86, "PBEsol": 0.77}, {"member": "interstitial O, 0.5 Å into the Si from interface 2: Si8, bonded to the added O, with bonds to two O and two Si", "HSE06": 0.67, "r²SCAN": 0.71, "PBEsol": 0.62}, {"member": "interstitial O, 0.9 Å into the Si from interface 2: Si16, bonded to the added O, with bonds to three Si and one O", "HSE06": 0.73, "r²SCAN": 0.76, "PBEsol": 0.66}, {"member": "interstitial O, 0.9 Å into the Si from interface 2: Si9, bonded to the added O, with bonds to three O and one Si", "HSE06": 0.39, "r²SCAN": 0.43, "PBEsol": 0.37}], "agreement": {"margin": 0.1, "all methods": {"on_each_member's_sign": {"agree": 4, "disagree": 0}, "on_each_pair's_order": {"agree": 4, "disagree": 0, "too_close_to_tell": 2}}, "r²SCAN against HSE06": {"on_each_member's_sign": {"agree": 4, "disagree": 0}, "on_each_pair's_order": {"agree": 4, "disagree": 0, "too_close_to_tell": 2}, "mean_difference": 0.04, "mean_absolute_difference_as_percent_of_the_mean_size": 6.2, "mean_absolute_difference_in_changes_between_members_as_percent_of_their_mean_size": 4.5}, "PBEsol against HSE06": {"on_each_member's_sign": {"agree": 4, "disagree": 0}, "on_each_pair's_order": {"agree": 4, "disagree": 0, "too_close_to_tell": 2}, "mean_difference": -0.045, "mean_absolute_difference_as_percent_of_the_mean_size": 6.9, "mean_absolute_difference_in_changes_between_members_as_percent_of_their_mean_size": 12.1}}}]}